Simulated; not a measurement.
{"series": "Monolayers with Sb on the site of a cation beside O on the site of an anion", "what_changes": "the host", "about": "These values are gathered from the members' own records, and the series may have further members that aren't given here. A pair of members is compared in the methods that have both. The methods disagree on it if two put it in opposite orders, each by more than any stated margin, and it's otherwise too close to tell if one is within that margin. Signs are counted likewise. A percentage is null where the mean size is within the margin. Agreement between methods doesn't show that they're right.", "quantities": [{"quantity": "the neutral defect's formation energy, with every element from its own phase, in eV", "methods_and_checks": ["Plane-wave DFT, of single defects or pairs in free-standing monolayers, in cells of 72 to 252 sites at Γ, with no spin–orbit coupling. Each charge's lowest shape and spin was searched for, and charged cells are corrected to a lone defect. HSE06, r²SCAN+rVV10 and rev-vdW-DF2 are relaxed on their own lattices. The screened hybrid, whose exact exchange follows the sheet's screening, is a single point on HSE06's structure. X_Y is X on a site of Y, v a vacancy, ad an adatom and i an interstitial. The levels missed their lab check, by about 15% of the gap against 12 that were measured on substrates, and ordered those no better than chance. HSE06's type of doping was right in 24 of 26 cases. No formation energy was checked against a measurement."], "members": [{"member": "Sb_Mo–O_S in MoS₂", "HSE06": 4.8, "r²SCAN+rVV10": 4.16, "rev-vdW-DF2": 4.05}, {"member": "Sb_W–O_Se in WSe₂", "HSE06": 3.31, "r²SCAN+rVV10": 2.57, "rev-vdW-DF2": 2.32}, {"member": "Sb_Mo–O_Se in MoSe₂", "HSE06": 3.68, "r²SCAN+rVV10": 2.97, "rev-vdW-DF2": 2.74}, {"member": "Sb_Mo–O_Te in MoTe₂", "HSE06": 2.05, "r²SCAN+rVV10": 1.34, "rev-vdW-DF2": 1.12}, {"member": "Sb_B–O_N in h-BN", "note": "The defect bends or strains the whole cell, so its energies depend on the cell's size, and a substrate would change them.", "HSE06": 3.21, "r²SCAN+rVV10": 3.09, "rev-vdW-DF2": 3.01}, {"member": "Sb_In–O_Se in InSe", "HSE06": 0.93, "r²SCAN+rVV10": 0.6, "rev-vdW-DF2": 0.1}, {"member": "Sb_Sn–O_S in SnS₂", "HSE06": 0.11, "r²SCAN+rVV10": -0.14, "rev-vdW-DF2": -0.37}], "agreement": {"margin": 0.1, "all methods": {"on_each_member's_sign": {"agree": 5, "disagree": 1, "too_close_to_tell": 1}, "on_each_pair's_order": {"agree": 19, "disagree": 1, "too_close_to_tell": 1}}, "r²SCAN+rVV10 against HSE06": {"on_each_member's_sign": {"agree": 6, "disagree": 1}, "on_each_pair's_order": {"agree": 19, "disagree": 1, "too_close_to_tell": 1}, "mean_difference": -0.5, "mean_absolute_difference_as_percent_of_the_mean_size": 19.3, "mean_absolute_difference_in_changes_between_members_as_percent_of_their_mean_size": 15.2}, "rev-vdW-DF2 against HSE06": {"on_each_member's_sign": {"agree": 5, "disagree": 1, "too_close_to_tell": 1}, "on_each_pair's_order": {"agree": 19, "disagree": 1, "too_close_to_tell": 1}, "mean_difference": -0.731, "mean_absolute_difference_as_percent_of_the_mean_size": 28.3, "mean_absolute_difference_in_changes_between_members_as_percent_of_their_mean_size": 16.7}}}, {"quantity": "the (+1/0) level, in eV above the middle of each method's own gap", "methods_and_checks": ["Plane-wave DFT, of single defects or pairs in free-standing monolayers, in cells of 72 to 252 sites at Γ, with no spin–orbit coupling. Each charge's lowest shape and spin was searched for, and charged cells are corrected to a lone defect. HSE06, r²SCAN+rVV10 and rev-vdW-DF2 are relaxed on their own lattices. The screened hybrid, whose exact exchange follows the sheet's screening, is a single point on HSE06's structure. X_Y is X on a site of Y, v a vacancy, ad an adatom and i an interstitial. The levels missed their lab check, by about 15% of the gap against 12 that were measured on substrates, and ordered those no better than chance. HSE06's type of doping was right in 24 of 26 cases. No formation energy was checked against a measurement."], "members": [{"member": "Sb_Mo–O_S in MoS₂", "note": "HSE06's gap is 2.22 eV.", "HSE06": -0.9, "screened hybrid": -0.87, "r²SCAN+rVV10": -0.89, "rev-vdW-DF2": -0.91}, {"member": "Sb_W–O_Se in WSe₂", "note": "HSE06's gap is 2.08 eV.", "HSE06": -0.97, "screened hybrid": -0.94, "r²SCAN+rVV10": -0.89, "rev-vdW-DF2": -0.86}, {"member": "Sb_Mo–O_Se in MoSe₂", "note": "HSE06's gap is 1.98 eV.", "HSE06": -0.82, "screened hybrid": -0.8, "r²SCAN+rVV10": -0.8, "rev-vdW-DF2": -0.83}, {"member": "Sb_Mo–O_Te in MoTe₂", "note": "HSE06's gap is 1.57 eV.", "HSE06": -0.66, "screened hybrid": -0.66, "r²SCAN+rVV10": -0.65, "rev-vdW-DF2": -0.61}, {"member": "Sb_B–O_N in h-BN", "note": "HSE06's gap is 5.67 eV.", "HSE06": -1.23, "screened hybrid": -1.08, "r²SCAN+rVV10": -1.53, "rev-vdW-DF2": -1.31}, {"member": "Sb_In–O_Se in InSe", "note": "HSE06's gap is 2.27 eV.", "HSE06": -0.71, "screened hybrid": -0.73, "r²SCAN+rVV10": -0.78, "rev-vdW-DF2": -0.66}, {"member": "Sb_Sn–O_S in SnS₂", "note": "HSE06's gap is 2.52 eV.", "HSE06": 0.26, "screened hybrid": 0.24, "r²SCAN+rVV10": 0.14, "rev-vdW-DF2": 0.0}], "agreement": {"margin": 0.1, "all methods": {"on_each_member's_sign": {"agree": 6, "disagree": 0, "too_close_to_tell": 1}, "on_each_pair's_order": {"agree": 16, "disagree": 0, "too_close_to_tell": 5}}, "screened hybrid against HSE06": {"on_each_member's_sign": {"agree": 7, "disagree": 0}, "on_each_pair's_order": {"agree": 17, "disagree": 0, "too_close_to_tell": 4}, "mean_difference": 0.0271, "mean_absolute_difference_as_percent_of_the_mean_size": 4.9, "mean_absolute_difference_in_changes_between_members_as_percent_of_their_mean_size": 12.1}, "r²SCAN+rVV10 against HSE06": {"on_each_member's_sign": {"agree": 7, "disagree": 0}, "on_each_pair's_order": {"agree": 16, "disagree": 0, "too_close_to_tell": 5}, "mean_difference": -0.0529, "mean_absolute_difference_as_percent_of_the_mean_size": 11.0, "mean_absolute_difference_in_changes_between_members_as_percent_of_their_mean_size": 28.4}, "rev-vdW-DF2 against HSE06": {"on_each_member's_sign": {"agree": 6, "disagree": 0, "too_close_to_tell": 1}, "on_each_pair's_order": {"agree": 17, "disagree": 0, "too_close_to_tell": 4}, "mean_difference": -0.0214, "mean_absolute_difference_as_percent_of_the_mean_size": 10.3, "mean_absolute_difference_in_changes_between_members_as_percent_of_their_mean_size": 27.1}}}, {"quantity": "the (0/-1) level, in eV above the middle of each method's own gap", "methods_and_checks": ["Plane-wave DFT, of single defects or pairs in free-standing monolayers, in cells of 72 to 252 sites at Γ, with no spin–orbit coupling. Each charge's lowest shape and spin was searched for, and charged cells are corrected to a lone defect. HSE06, r²SCAN+rVV10 and rev-vdW-DF2 are relaxed on their own lattices. The screened hybrid, whose exact exchange follows the sheet's screening, is a single point on HSE06's structure. X_Y is X on a site of Y, v a vacancy, ad an adatom and i an interstitial. The levels missed their lab check, by about 15% of the gap against 12 that were measured on substrates, and ordered those no better than chance. HSE06's type of doping was right in 24 of 26 cases. No formation energy was checked against a measurement."], "members": [{"member": "Sb_Mo–O_S in MoS₂", "note": "HSE06's gap is 2.22 eV.", "HSE06": -0.04, "screened hybrid": -0.01, "r²SCAN+rVV10": -0.02, "rev-vdW-DF2": -0.05}, {"member": "Sb_W–O_Se in WSe₂", "note": "HSE06's gap is 2.08 eV.", "HSE06": 0.01, "screened hybrid": 0.03, "r²SCAN+rVV10": 0.03, "rev-vdW-DF2": -0.03}, {"member": "Sb_Mo–O_Se in MoSe₂", "note": "HSE06's gap is 1.98 eV.", "HSE06": 0.01, "screened hybrid": 0.04, "r²SCAN+rVV10": 0.04, "rev-vdW-DF2": -0.02}, {"member": "Sb_Mo–O_Te in MoTe₂", "note": "HSE06's gap is 1.57 eV.", "HSE06": 0.06, "screened hybrid": 0.11, "r²SCAN+rVV10": 0.08, "rev-vdW-DF2": 0.02}, {"member": "Sb_B–O_N in h-BN", "note": "HSE06's gap is 5.67 eV.", "HSE06": 1.78, "screened hybrid": 2.05, "r²SCAN+rVV10": 1.49, "rev-vdW-DF2": 1.51}, {"member": "Sb_In–O_Se in InSe", "note": "HSE06's gap is 2.27 eV.", "HSE06": 1.1, "screened hybrid": 1.03, "r²SCAN+rVV10": 1.01, "rev-vdW-DF2": 1.21}, {"member": "Sb_Sn–O_S in SnS₂", "note": "HSE06's gap is 2.52 eV.", "HSE06": 0.65, "screened hybrid": 0.68, "r²SCAN+rVV10": 0.65, "rev-vdW-DF2": 0.51}], "agreement": {"margin": 0.1, "all methods": {"on_each_member's_sign": {"agree": 3, "disagree": 0, "too_close_to_tell": 4}, "on_each_pair's_order": {"agree": 15, "disagree": 0, "too_close_to_tell": 6}}, "screened hybrid against HSE06": {"on_each_member's_sign": {"agree": 3, "disagree": 0, "too_close_to_tell": 4}, "on_each_pair's_order": {"agree": 15, "disagree": 0, "too_close_to_tell": 6}, "mean_difference": 0.0514, "mean_absolute_difference_as_percent_of_the_mean_size": 13.7, "mean_absolute_difference_in_changes_between_members_as_percent_of_their_mean_size": 13.0}, "r²SCAN+rVV10 against HSE06": {"on_each_member's_sign": {"agree": 3, "disagree": 0, "too_close_to_tell": 4}, "on_each_pair's_order": {"agree": 15, "disagree": 0, "too_close_to_tell": 6}, "mean_difference": -0.0414, "mean_absolute_difference_as_percent_of_the_mean_size": 12.9, "mean_absolute_difference_in_changes_between_members_as_percent_of_their_mean_size": 14.5}, "rev-vdW-DF2 against HSE06": {"on_each_member's_sign": {"agree": 3, "disagree": 0, "too_close_to_tell": 4}, "on_each_pair's_order": {"agree": 15, "disagree": 0, "too_close_to_tell": 6}, "mean_difference": -0.06, "mean_absolute_difference_as_percent_of_the_mean_size": 17.5, "mean_absolute_difference_in_changes_between_members_as_percent_of_their_mean_size": 17.0}}}]}